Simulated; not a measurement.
{"formula": "In2AlVO6", "space_group": "R3", "property": "band gap", "method": {"name": "HSE06, without phonons or spin–orbit coupling", "program": "dft", "known_error": "In our tests on seven magnetic oxides of Ti or V, HSE06's gap was 0.9 to 2.2 eV wider than the measured one."}, "notes": ["Whether the gap is direct is judged in the zone of the magnetic cell, which is twice as large as the crystal's primitive cell and folds its bands.", "HSE06 can hold up moments and open a false gap in a compound that is really a metal, as many with one d electron or a mixed valence are.", "HSE06 with spin–orbit coupling isn't set up here for magnets.", "Spin–orbit coupling, which is left out, may change this gap.", "The remaining notes are on the crystal's structure and ground state.", "r²SCAN+U can choose the wrong magnetic order, or give one to a crystal that really has none."], "values": {"band_gap_eV": 2.5, "gap_type": "indirect", "least_direct_gap_eV": 2.71, "band_gap_with_spin_orbit_eV": null, "sizes_of_the_largest_moments_within_atomic_spheres_μB": {"V": 1.55}}, "structure": {"cell": {"a": 5.218, "c": 13.693}, "sites": [["In", "3a", 0, 0, 0], ["In", "3a", 0, 0, 0.4993], ["Al", "3a", 0, 0, 0.7159], ["V", "3a", 0, 0, 0.2168], ["O", "9b", 0.0541, 0.7173, 0.7854], ["O", "9b", 0.0639, 0.3574, 0.2897]], "relaxed_in": "r²SCAN+U (U = 1 eV on V)", "starting_structure": "a calculated one from the Alexandria database"}, "ground_state": {"method": "r²SCAN+U", "program": "dft", "energy_above_hull_meV_per_atom": 57, "band_gap_eV": 1.34, "magnetic_order": "antiferromagnetic"}, "run_times": {"this_property": ["HSE06 single point with band energies (20 atoms, 32 k-points, bands at 1 k-point, spin-polarised): 57 s on 16 vCPUs (AMD EPYC)."]}}